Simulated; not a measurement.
{"formula": "BaSrNb4O12", "space_group": "P4/mmm", "property": "Bader charges", "method": {"name": "r²SCAN, with Bader's analysis of the density", "program": "our DFT code", "known_error": "In our tests on over 100 crystals, our DFT code's and VASP's mean charges of an element differed by 0.01 e in the median, and by about 0.3 e at most, in perchlorates, where our DFT code's match a calculation with all the electrons."}, "notes": ["A Bader charge is not an oxidation state: in a salt it's usually smaller, and in an alloy it also counts how the atoms share the space.", "Our own script averages the atoms' charges, and gives any maximum of the density on a bond between two like atoms of a non-metal or metalloid to those atoms.", "The remaining notes are on the crystal's structure and ground state.", "The gap in r²SCAN is typically 20 to 30% too narrow, by our tests."], "structure": {"cell": {"a": 5.622, "c": 7.949}, "sites": [["Ba", "1a", 0, 0, 0], ["Sr", "1d", 0.5, 0.5, 0.5], ["Nb", "4i", 0, 0.5, 0.252], ["O", "2e", 0, 0.5, 0.5], ["O", "2f", 0, 0.5, 0], ["O", "8r", 0.2518, 0.2518, 0.2546]], "relaxed_in": "r²SCAN", "starting_structure": "a calculated one from the Materials Project"}, "values": {"mean_charges_e": {"Ba": 1.59, "Sr": 1.66, "Nb": 2.9, "O": -1.24}, "mean_basin_volumes_Å3": {"Ba": 20.6, "Sr": 15.9, "Nb": 8.9, "O": 14.5}}, "ground_state": {"method": "r²SCAN", "program": "our DFT code", "energy_above_hull_meV_per_atom": 86, "magnetic_order": "none"}, "notes_on_the_results": {"notes": ["The basins leave out 2% of the cell, where the density is under 0.001 electrons per bohr³."]}, "run_times": {"this_property": ["Our DFT code, r²SCAN single point with Bader charges (18 atoms, 150 k-points): 20 s on 4 vCPUs (AMD EPYC)."]}}